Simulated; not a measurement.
{"formula": "SrAg2O2", "space_group": "I4_1/amd", "property": "band gap", "method": {"name": "HSE06, without phonons or spin–orbit coupling, but for the values that name the coupling", "program": "dft", "known_error": "In our tests on 80 compounds of Cu or Ag, HSE06 missed the measured gap by 0.35 eV on average, and was usually too narrow."}, "structure": {"origin_choice": 2, "cell": {"a": 5.613, "c": 10.589}, "sites": [["Ag", "8c", 0, 0, 0], ["Sr", "4b", 0, 0.25, 0.375], ["O", "8e", 0, 0.25, 0.1464]], "relaxed_in": "r²SCAN", "starting_structure": "a calculated one, made by putting other elements into a structure from the Materials Project or the Crystallography Open Database and relaxing it with the learned potential PET-OMat"}, "values": {"band_gap_eV": 2.67, "gap_type": "direct", "valence_top_at": "Γ", "conduction_bottom_at": "Γ", "least_direct_gap_eV": 2.67, "band_gap_with_spin_orbit_eV": 2.65}, "ground_state": {"method": "r²SCAN", "program": "dft", "energy_above_hull_meV_per_atom": 49, "band_gap_eV": 1.79, "magnetic_order": "none"}, "notes_on_the_results": {"notes": ["The gap with spin–orbit coupling is HSE06's, less the 0.02 eV that the coupling takes from the gap in r²SCAN on this structure.", "The remaining notes are on the crystal's structure and ground state.", "The crystal's relaxation began in space group C2/c with 10 atoms in the primitive cell, and ended within 0.03 Å of the higher symmetry of space group I4_1/amd."]}, "run_times": {"this_property": ["HSE06 single point with band energies (10 atoms, 60 k-points, bands at 4 k-points): 22 s on 16 vCPUs (AMD EPYC).", "r²SCAN+SOC single point with band energies (10 atoms, 60 k-points, with a search for the band edges over many further k-points): 14 s on 16 vCPUs (AMD EPYC).", "Together these used 9.6 vCPU-minutes.", "Of these, the runs added for a study of the band edges with spin–orbit coupling (methods run: r²SCAN+SOC) used 3.7 vCPU-minutes.", "A calculation may also rest on runs that weren't added for it."]}}